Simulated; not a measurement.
{"formula": "Pd4PtAg5", "space_group": "P-1", "property": "Bader charges", "method": {"name": "r²SCAN, with Bader's analysis of the density", "program": "our DFT code", "known_error": "In our tests on over 100 crystals, our DFT code's and VASP's mean charges of an element differed by 0.01 e in the median, and by about 0.3 e at most, in perchlorates, where our DFT code's match a calculation with all the electrons."}, "notes": ["A Bader charge is not an oxidation state: in a salt it's usually smaller, and in an alloy it also counts how the atoms share the space.", "Our own script averages the atoms' charges, and gives any maximum of the density on a bond between two like atoms of a non-metal or metalloid to those atoms.", "Electrons between the atoms, as in an electride, count as an atom's unless the density has a maximum there.", "The values leave out spin–orbit coupling."], "values": {"mean_charges_e": {"Pd": -0.1, "Pt": -0.33, "Ag": 0.15}, "mean_basin_volumes_Å3": {"Pd": 16.1, "Pt": 18.2, "Ag": 15.5}}, "structure": {"cell": {"a": 4.872, "b": 5.671, "c": 6.336, "alpha": 77.04, "beta": 74.98, "gamma": 73.77}, "sites": [["Pd", "2i", 0.1995, 0.2955, 0.5991], ["Pd", "2i", 0.4055, 0.0961, 0.1945], ["Pt", "1a", 0, 0, 0], ["Ag", "1c", 0, 0.5, 0], ["Ag", "2i", 0.1999, 0.801, 0.6022], ["Ag", "2i", 0.3947, 0.6005, 0.2041]], "relaxed_in": "r²SCAN", "starting_structure": "a calculated one from the Alexandria database"}, "ground_state": {"method": "r²SCAN", "program": "our DFT code", "energy_above_hull_meV_per_atom": 18, "magnetic_order": "none"}, "run_times": {"this_property": ["Our DFT code, r²SCAN single point with Bader charges (10 atoms, 560 k-points): 34 s on 16 vCPUs (AMD EPYC)."]}}